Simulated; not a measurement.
{"formula": "NiRuGe4", "space_group": "I4/mcm", "property": "optical response and colour of a metal", "method": {"name": "r²SCAN", "program": "dft", "known_error": "In our tests on 21 metals, its reflectance near 633 nm missed the measured one by 4 percentage points in the median, but by 19 to 28 in copper, TiN and AuAl₂, and in an earlier test by 38 in VN."}, "notes": ["The spectrum is that of independent particles, without local fields or spin–orbit coupling. The free electrons' damping isn't calculated, but taken as 0.1 eV. The transitions between bands are smeared by 0.1 eV, and their lifetimes, which would smooth peaks and dips, are left out.", "A reflectance is a flat surface's at normal incidence, and the colour is that of its mirror reflection in daylight. They and ε are means over polarisations. The film is free-standing and has that mean ε, and the sunlight is AM1.5G. The sphere is far smaller than the wavelength, and a value for a range is a mean over photon energy. The dip is the lowest clear local minimum from 390 to 750 nm, and its place is only rough.", "The lowest plasmon is taken as the first energy at which ε₁ rises through zero with an ε₂ under 2, or under 5 if that zero is sharp. The strongest peak of energy loss can lie far higher. Over 8 eV ε₁ often grazes zero, so the plasmon can be many eV wide, and another zero could have counted. Its energy hasn't been tested against measurement."], "structure": {"cell": {"a": 5.862, "c": 10.49}, "sites": [["Ni", "4c", 0, 0, 0], ["Ru", "4a", 0, 0, 0.25], ["Ge", "16l", 0.1528, 0.6528, 0.1268]], "relaxed_in": "r²SCAN", "starting_structure": "a calculated one from the Alexandria database"}, "values": {"unscreened_plasma_energy_of_free_electrons_eV": 4.43, "least_unscreened_plasma_energy_over_polarisations_eV": 3.78, "polarisation_of_plasmon_and_onset": "across c", "lowest_plasmon_eV": 18.74, "interband_onset_eV": null, "reflectance_percent": {"450 nm": 47, "550 nm": 44, "633 nm": 46, "650 nm": 47}, "permittivity_at_633_nm": {"ε1": 4.3, "ε2": 15}, "dip_in_reflectance": {"wavelength_nm": 530, "reflectance_percent": 44}, "interband_ε2": {"0.5 eV": 78, "0.75 eV": 35, "1 eV": 24, "1.25 eV": 23, "1.5 eV": 21, "2 eV": 15, "3 eV": 18, "5 eV": 15}, "colour_CIELAB": {"L*": 73, "a*": 2, "b*": -2, "C*": 3}, "sunlight_absorbed_by_an_opaque_piece_percent": 45, "daylight_through_a_10_nm_film_percent": 29, "width_of_hyperbolic_range_eV": 0.0, "absorption_of_a_small_sphere_in_water_um2_per_um3": {"400 to 700 nm": 12, "700 to 1350 nm": 5.9}, "mean_interband_ε2_from_800_to_2500_nm": 31}, "ground_state": {"method": "r²SCAN", "program": "dft", "energy_above_hull_meV_per_atom": 136, "magnetic_order": "none"}, "notes_on_the_results": {"notes": ["The free electrons' plasma energy is 4.43 eV (4.7 across c and 3.8 along c). The plasmon is given for light polarised across c, where the crystal conducts best. That polarisation's ε₁ first rises through zero at 1.86 eV, but with an ε₂ of 16 that is too damped to count as a plasmon. The lowest zero that is sharp, or has little loss, is the plasmon at 18.74 eV.", "Up to 8 eV, the mean ε₂ of the transitions between bands has a local peak of 21 at 4.2 eV. For light polarised across c, the ε₂ of the transitions between bands is already over 1 at 0.3 eV, the lowest energy that is looked at, so no onset is given. A clear window, in which it stays under 1 just above the plasmon, is looked for only where the plasmon lies under 5 eV.", "At 633 nm, depending on the polarisation, it reflects 48% across c and 43% along c, a contrast of 4 points by the unrounded values.", "The absorption of a small sphere of it in water has no strong, clear peak between 0.5 and 5 eV, but rises to 36 μm² per μm³ by 5 eV. The sphere's plasmon needs ε₁ near −3.5 and a small ε₂.", "From 0.88 eV to 1.85 eV, ε₁ is negative for one polarisation and positive for another, and that is the widest of several such stretches. But to count as hyperbolic it has to be larger in size than ε₂ in both, and no such range is 0.05 eV wide. Within that stretch it comes nearest at 1.26 eV, where ε is −8.3 + 26i across c and 6.2 + 19i along c."]}, "run_times": {"this_property": ["r²SCAN single point with independent-particle optics (12 atoms, 432 k-points, 167 bands, k·p interpolation between the k-points): 2.9 min on 4 vCPUs (Intel Xeon)."]}}